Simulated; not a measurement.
{"formula": "Ca2ZnP2", "space_group": "Cmc2_1", "property": "elastic stiffness", "method": {"name": "r²SCAN, from the stresses under strains of about 1% with the atoms relaxed, at 0 K", "program": "dft", "known_error": "In our tests of r²SCAN on semiconductors and insulators without moments, the bulk modulus was typically 6% from the measured one (167 crystals), and the shear modulus 4%, mostly too high (57)."}, "notes": ["The constants are the independent ones, in Voigt's notation, with x along a and y in the plane of a and b.", "The first three moduli are a polycrystal's, as Hill's means of Reuss's and Voigt's bounds, and they give the sound speeds and the Debye temperature. The hydrostatic bulk modulus is a single crystal's, in the limit of zero pressure. The minimum conductivity is Cahill's estimate of what vibrations alone would carry in the same solid fully disordered, at high temperature, and isn't the crystal's.", "An elastically stable crystal can still have unstable vibrations.", "The remaining notes are on the crystal's structure and ground state.", "The gap in r²SCAN is typically 20 to 30% too narrow, by our tests."], "structure": {"cell": {"a": 4.064, "b": 15.467, "c": 6.993}, "sites": [["Ca", "4a", 0, 0.0326, 0], ["Ca", "4a", 0, 0.2041, 0.333], ["Zn", "4a", 0, 0.4054, 0.1513], ["P", "4a", 0, 0.1695, 0.7367], ["P", "4a", 0, 0.4379, 0.7944]], "relaxed_in": "r²SCAN", "starting_structure": "a calculated one, made by putting other elements into a structure from the Materials Project or the Crystallography Open Database and relaxing it with the learned potential PET-OMat"}, "values": {"bulk_modulus_GPa": 58.7, "shear_modulus_GPa": 38.1, "young_modulus_GPa": 93.9, "poisson_ratio": 0.23, "elastically_stable": true, "elastic_constants_GPa": {"C11": 141, "C12": 37.1, "C13": 32.9, "C22": 100, "C23": 40.4, "C33": 78.1, "C44": 34.7, "C55": 47.6, "C66": 45.4}, "density_g_per_cm3": 3.14, "hydrostatic_bulk_modulus_GPa": 57.3, "bulk_modulus_bounds_GPa": [57.3, 60.1], "shear_modulus_bounds_GPa": [36.6, 39.5], "universal_anisotropy_index": 0.44, "bulk_over_shear_modulus": 1.54, "young_moduli_along_x_y_z_GPa": [122, 76.2, 59.3], "linear_compressibilities_along_x_y_z_per_TPa": [3.73, 5.14, 8.58], "longitudinal_sound_speed_km_per_s": 5.91, "transverse_sound_speed_km_per_s": 3.48, "mean_sound_speed_km_per_s": 3.86, "debye_temperature_K": 410, "minimum_lattice_thermal_conductivity_W_per_m_K": 0.91}, "ground_state": {"method": "r²SCAN", "program": "dft", "energy_above_hull_meV_per_atom": 0, "magnetic_order": "none"}, "run_times": {"this_property": ["r²SCAN relaxation in a fixed cell for the elastic constants, 7 runs (10 atoms, 120 k-points): from 11 s (3 steps) to 20 s (4 steps) on 16 vCPUs (AMD EPYC), summing to 1.9 min."]}}